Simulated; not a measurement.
{"formula": "AgBiW2O8", "space_group": "C2/m", "property": "spin–orbit splittings at the band edges", "method": {"name": "r²SCAN with spin–orbit coupling", "program": "dft", "known_error": "In our tests on 11 semiconductors with no atom heavier than tellurium, r²SCAN's split-off energies were typically 5% under the measured ones (in Carrier and Wei, arXiv:cond-mat/0403409), while its gaps are usually too narrow, and its spin splittings have had only one test against measurement (Sakano et al., arXiv:1205.3005)."}, "notes": ["The bands, and so the gap, were made self-consistent with spin–orbit coupling, with no atom moved.", "The crystal has an inversion, which with time reversal keeps every level twofold, so no band's spins are split.", "Coordinates of k are in the reciprocal axes of the conventional cell.", "The remaining notes are on the crystal's structure and ground state.", "r²SCAN puts Cu's and Ag's filled d levels too high, so such a compound's gap is typically 0.8 to 1.5 eV too narrow, and can close.", "With spin–orbit coupling a gap in r²SCAN is usually too narrow, so it needn't be nearer the real one than the gap without."], "values": {"r²SCAN_gap_without_the_coupling_eV": 2.92, "r²SCAN_gap_with_the_coupling_eV": 2.42, "valence_top_at": "near k = (0.56, 0, −0.47)", "conduction_bottom_at": "zone-boundary point k = (0, 1, 0)", "valence_spin_splitting_meV": 0, "valence_spin_splitting_coefficient_α_eV_Å": 0, "conduction_spin_splitting_meV": 0, "conduction_spin_splitting_coefficient_α_eV_Å": 0}, "structure": {"cell": {"a": 10.182, "b": 11.058, "c": 7.27, "beta": 128.22}, "sites": [["Ag", "4i", 0.1974, 0, 0.5128], ["Bi", "4g", 0, 0.2147, 0], ["W", "4h", 0, 0.3412, 0.5], ["W", "4i", 0.2837, 0, 0.0199], ["O", "4i", 0.0596, 0, 0.8401], ["O", "4i", 0.4798, 0, 0.66], ["O", "8j", 0.0547, 0.2437, 0.3631], ["O", "8j", 0.1733, 0.3752, 0.0956], ["O", "8j", 0.2231, 0.3789, 0.7644]], "relaxed_in": "r²SCAN", "starting_structure": "a calculated one from the Materials Project"}, "ground_state": {"method": "r²SCAN", "program": "dft", "energy_above_hull_meV_per_atom": 0, "magnetic_order": "none"}, "notes_on_the_results": {"notes": ["Without the coupling, neither edge is a threefold level that lies clear of the other bands, so no split-off energy is given."]}, "run_times": {"this_property": ["r²SCAN+SOC single point with band energies (24 atoms, 32 k-points, with a search for the band edges): 13 min on 16 vCPUs (Intel Xeon)."]}}